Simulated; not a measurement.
{"property": "XPS core-level shifts at a defect", "host": "bixbyite Y₂O₃", "formula": "Y2O3", "space_group": "Ia-3", "defect": "Bi on a site of Y", "symbol": "Bi_Y(0)", "charge": 0, "series": ["Core-level shifts of the host's atoms around a guest on a site of Y in bixbyite Y₂O₃"], "method": "Every value is calculated by DFT, and not measured, in the plane-wave PAW program VASP 6.6.1. The cell has 160 sites, on a lattice from r²SCAN in our DFT code, with one mean-value k-point, a cutoff of 410 eV and the PAW files Bi_d, O and Y_sv. The start is the lowest state of this charge in an earlier search of many sites, shapes and spins, in r²SCAN and HSE06. Its relaxation is in the meta-GGA r²SCAN, as a closed shell. That state's bonds, charges and core levels are used to choose at most three atoms, within 5.5 Å of the defect. On that structure, r²SCAN, the screened hybrid HSE06 and the GGA PBEsol give each one's binding energy as the difference of two total energies (ΔSCF), without and with a whole core hole. Its electron leaves the cell, the valence electrons relax, and the atoms and the other core electrons are held. The hole has no spin, and there is no spin–orbit coupling. Such an energy holds a constant of the PAW file, so only its shift is given, from a reference in the same supercell. Our own code aligns each cell with the perfect one by its far atoms' core levels, and takes out the potential of a charged defect's images, as Kumagai and Oba's point charges (Phys. Rev. B 89, 195205) in the crystal's calculated static permittivity. Bader charges are from critic2, with the smooth valence density summed in the whole density's basins, so they can differ from all-electron ones. The warm-ups start from neutral atoms' density, which in a charged cell draws a harmless warning from VASP's mixer (BRMIX).", "definitions": "A positive shift is to a higher binding energy. It's that between two peaks of one sample, with one Fermi level, in the limit of few defects. A defect that moves the Fermi level also moves all the peaks together, which isn't counted. A charged defect's own potential is counted, with no screening by free carriers or by a nearby defect of the other sign. The initial-state part is from the Kohn–Sham core level in the ground state, and the screening part is the rest, which is negative where the electrons screen the hole better than at the reference. The final state is the one that an SCF with a closed shell reached, and there are no satellites, widths or intensities. Few atoms lie beside a dilute defect, so a shift doesn't show that its peak could be seen. A small v is a vacancy.", "lab_check": "This method missed its lab check, whose mark was a mean miss of 25%. On 36 shifts of a host's atom with one or two known bonds changed, r²SCAN's mean miss was 0.63 eV, or 56% of the measured shifts' mean size (59% in HSE06 and 52% in PBEsol). Of the 34 that were measured at 0.3 eV or more, it gave 33 the right sign and 1 almost no shift, but it gave the smaller shift of Si–H in silicon the wrong sign. All are lines of O, C, Si, Ge or As, so no metal's line was checked, and none was measured at a lone defect in a bulk crystal. They are of the same bond at a surface, at an interface or in a film, where its strain, screening and charge differ. Our shift was too large in 13 of the 14 where our defect was charged (mostly O–H), and too small in 15 of the 22 where it was neutral. On 6 shifts between two forms of a guest, mostly in heavily doped or implanted samples, r²SCAN's mean miss was 2.55 eV (89%), with every sign right. Most of that miss is from two shifts in SiO₂ between forms of opposite charge, which it made about 2.5 times too large.", "known_error": "In our tests in r²SCAN, a cell about twice as large moved 35 shifts at 16 charged defects by a mean 0.02 eV (1.5% of their mean size) and at most 0.08, and 12 shifts at 6 neutral ones by a mean 0.04 eV (6%) and at most 0.15, at a deep defect in silicon. A cutoff of 600 eV with harder PAW files for the light elements moved 20 shifts by a mean 0.01 eV (0.7%). Like atoms' core levels in the perfect cells differ by up to 0.04 eV, and mostly by under 0.01, so a shift of under 0.1 eV means little. Searching 47 defects again, with three times the random moves, found a state that was over 0.1 eV lower at 5 of their 154 stable charges (3%), all in oxides.", "notes": ["Bi's own line isn't given, as this defect is the reference for Bi's other forms in this crystal."], "lines": [{"line": "O 1s", "atom": "O2", "which": "the O whose bonds the defect changes most, or one of several such, which is on or near a site of its own, 2.4 Å from the nearest part of the defect", "neighbours_in_r²SCAN": "3 Y at 2.24 to 2.34 Å and 1 Bi at 2.37 Å", "Bader_charge_in_r²SCAN_e": -1.42, "against": "the line of O in the perfect crystal", "shift_eV": {"r²SCAN": -0.06, "HSE06": -0.06, "PBEsol": -0.04}, "agreement_between_methods": "The three methods agree that it's within 0.1 eV of zero. They span 0.02 eV.", "parts_in_r²SCAN_eV": {"initial_state": 0.21, "screening": -0.27}, "alignment_and_images_included_in_r²SCAN_eV": 0.08, "reference_sites_in_r²SCAN": [{"neighbours": "4 Y at 2.25 to 2.33 Å", "Bader_charge_e": -1.47}]}, {"line": "Y 3d", "atom": "Y18", "which": "of the Y at and around the defect, the one with the largest initial-state shift, which is on or near a site of its own, 5.3 Å from the nearest part of the defect", "neighbours_in_r²SCAN": "6 O at 2.28 to 2.29 Å", "Bader_charge_in_r²SCAN_e": 2.21, "against": "the line of Y on the same kind of site in the perfect crystal", "shift_eV": {"r²SCAN": -0.03, "HSE06": -0.03, "PBEsol": -0.03}, "shift_from_the_mean_line_of_all_its_sites_eV": {"r²SCAN": 0.05, "HSE06": 0.05, "PBEsol": 0.05}, "agreement_between_methods": "The three methods agree that it's within 0.1 eV of zero. They span 0.00 eV.", "parts_in_r²SCAN_eV": {"initial_state": -0.03, "screening": 0.0}, "alignment_and_images_included_in_r²SCAN_eV": 0.08, "reference_sites_in_r²SCAN": [{"is_this_atom's": true, "share": 0.25, "neighbours": "6 O at 2.28 Å", "Bader_charge_e": 2.21, "shift_from_the_mean_eV": 0.08}, {"share": 0.75, "neighbours": "6 O at 2.25 to 2.33 Å", "Bader_charge_e": 2.2, "shift_from_the_mean_eV": -0.03}]}], "structure_in_r²SCAN": {"shape": "One Bi lies on a 6-fold site of Y, with 6 O at 2.37 Å. The site of Y that holds Bi is of kind 1 of 2, which has 6 O at 2.28 Å in the perfect crystal.", "largest_force_eV_per_Å": 0.02, "triplet_above_the_closed_shell_at_this_structure_and_k_point_eV": 3.31, "nearest_and_most_shifted_atoms": {"columns": "atom, x, y and z (Å from the defect's middle), Bader charge (e), and initial-state shift (eV; O 1s and Y 3d) from its own site in the perfect crystal, or for one of the defect's own atoms from its reference", "rows": ["Bi1 0.000 0.000 0.000 +1.89 –", "O2 -1.097 -1.550 -1.411 -1.42 +0.21", "O3 -1.547 1.411 -1.107 -1.42 +0.21", "O4 -1.409 -1.108 1.550 -1.42 +0.20", "O5 1.416 1.101 -1.550 -1.42 +0.20", "O6 1.554 -1.414 1.103 -1.42 +0.20", "O7 1.112 1.551 1.413 -1.42 +0.20", "Y8 -2.667 -2.329 0.011 +2.20 +0.01", "Y9 -2.322 -0.014 -2.674 +2.20 +0.00", "Y10 -0.007 2.670 -2.328 +2.20 +0.00", "Y11 0.016 -2.674 2.326 +2.20 +0.00", "Y12 2.331 0.010 2.670 +2.20 +0.00", "Y13 2.677 2.324 -0.013 +2.20 +0.00", "Y14 -2.658 3.008 0.001 +2.20 -0.01", "Y15 -3.006 -0.001 2.662 +2.20 -0.01", "Y16 0.004 2.661 3.010 +2.20 -0.01", "Y17 0.002 -0.003 5.305 +2.21 -0.03", "Y18 5.311 -0.005 0.000 +2.21 -0.03"]}, "primitive_cell_Å": ["5.3045 5.3045 5.3045", "5.3045 -5.3045 -5.3045", "-5.3045 5.3045 -5.3045"], "supercell_matrix": [[-1, 1, 0], [0, -1, 1], [1, 2, 1]], "nearest_image_Å": 15}, "run_times": ["r²SCAN relaxation in VASP, with core levels and a triplet's single point (160 atoms): 1,184 s on 16 vCPUs (AMD EPYC).", "r²SCAN relaxation of the perfect cell in VASP, with core levels and Bader charges (160 atoms): 566 s on 16 vCPUs (AMD EPYC).", "r²SCAN single point in VASP, and its Bader charges in critic2, 2 runs (160 atoms): 499 to 779 s each on 16 vCPUs (AMD EPYC, Intel Xeon).", "r²SCAN single points without a core hole and with each, in VASP, from a semilocal warm-up, 3 runs (160 atoms): 897 to 3,636 s each on 16 vCPUs (AMD EPYC).", "HSE06 single point without a core hole, in VASP, from a semilocal warm-up, 2 runs (160 atoms): 3,844 to 4,239 s each on 16 vCPUs (AMD EPYC).", "HSE06 single point with a core hole, in VASP, from a semilocal warm-up, 5 runs (160 atoms): 2,412 to 4,923 s each on 16 vCPUs (AMD EPYC, Intel Xeon).", "PBEsol single points without a core hole and with each, in VASP, from a semilocal warm-up, 3 runs (160 atoms): 494 to 1,824 s each on 16 vCPUs (AMD EPYC).", "PBEsol single point without a core hole, in VASP, from a semilocal warm-up (160 atoms): 256 s on 16 vCPUs (AMD EPYC)."]}